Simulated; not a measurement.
{"material": "amorphous Ti₀.₉Al₀.₁O₁.₆₇N₀.₁₉ on GaN", "family": "amorphous insulators on GaN and silicon carbide", "design": {"channel": "GaN", "host": "Ti", "guest": "Al", "share": 0.1, "nitrogen": 0.1}, "what": "one periodic stack of amorphous Ti₀.₉Al₀.₁O₁.₆₇N₀.₁₉ and GaN(0001), with two interfaces", "formula": "Al4Ga120Ti36H18N128O75", "method": "Quenched from the melt with the learned potential PET-MAD, and partly relaxed in r²SCAN with the channel's inner planes held. The barriers use this stack's line-up, HSE06 edges for the channel, and dielectric-dependent PBE0 edges for the vibrating glass. The channel is two mirrored halves, whose backs are capped with hydrogen and face each other across a gap.", "check_against_measurements": {"summary": "Barriers for holes were compared with 18 photoemission values from three groups, mostly of simple oxides on GaN. A change of insulator within one group's values was 0.63 eV off, against 1.03 eV for predicting no change, but among the metal oxides alone it was hardly better than predicting no change. Barriers for electrons failed the same check (1.6 eV off, no better than no change), and oxynitrides, the interface's own dipole and the other properties are unchecked.", "properties": {"barrier for holes": {"bar": "missed, with an error in a change of 0.63 eV, where 0.5 was allowed and predicting no change gives 1.03", "least_change_taken_as_resolved": "0.65 eV"}}, "failed": {"barrier for electrons": "an error in a change of 1.63 eV, against a bar of 0.50 and 1.60 for predicting no change"}}, "known_limit": "Against 12 measured cases on GaN and SiC, ten of this method's conduction edges were within about 0.8 eV, as often high as low. MgO's was about 3 eV too low, and that of an oxide of Al and Ti 1.5 eV too high. So a change in the barrier for electrons between insulators was no better than predicting none.", "caveats": ["By our own rule, a cell is partly crystallised if its cations' strongest Bragg peak is over half a perfect crystal's. Glassy ones have 0.15 to 0.4 of it, and some lie between.", "The hybrid's gaps of these glasses can miss those of real films by about 2 eV either way. Silica's is 9.9 eV against a measured 8.9 (Afanas'ev and Stesmans, 2000), and MgO's barriers on GaN are 2.3 eV for holes and 0.1 for electrons, against a measured 1.2 and 2.8 (Supardan and colleagues, 2019)."], "why_null": "On GaN, this method put the conduction edge about 3 eV too low for MgO, and 1.5 eV too high for an oxide of Al and Ti, so it gives no barrier for electrons for insulators like those.", "against_photoemission": "This very pair wasn't compared. In the check's TiO₂ on GaN, the insulator's conduction edge over the channel's valence edge is 0.53 eV above one group's measured value, and the barrier for holes is 0.34 eV above one group's measured value. Nitrogen moves the valence edge, and this design may miss by another amount.", "quench_ps": 14.1, "partly_crystallised": false, "strongest_bragg_peak_of_the_cations": 0.249, "barriers_ev": {"electrons": null, "holes": 0.171}, "r2scan_gap_at_one_k_point_ev": 2.191, "largest_force_left_ev_angstrom": 0.062, "structure_from_learned_potential": {"lattice_angstrom": [[9.567, 5.524, 0.0], [-9.567, 5.524, 0.0], [0.0, 0.0, 45.835]], "sites_fractional": [["Ga", 0.9979, 0.4999, 0.6139], ["Ga", 0.1638, 0.8343, 0.6125], ["Ga", 0.9984, 0.0023, 0.6099], ["Ga", 0.1644, 0.33, 0.6116], ["Ga", 0.3336, 0.6649, 0.6114], ["Ga", 0.3318, 0.1662, 0.6096], ["Ga", 0.4996, 0.4986, 0.6108], ["Ga", 0.6656, 0.8364, 0.6109], ["Ga", 0.4933, 0.9931, 0.6119], ["Ga", 0.6641, 0.332, 0.6123], ["Ga", 0.8333, 0.6683, 0.6107], ["Ga", 0.8361, 0.1695, 0.6146], ["N", 0.1655, 0.6667, 0.5999], ["N", 0.3299, 0.9972, 0.5973], ["N", 0.1659, 0.168, 0.5964], ["N", 0.3311, 0.4969, 0.5979], ["N", 0.4968, 0.8295, 0.5964], ["N", 0.4996, 0.3322, 0.5973], ["N", 0.6661, 0.668, 0.5981], ["N", 0.8322, 0.0038, 0.5979], ["N", 0.6652, 0.1638, 0.6004], ["N", 0.8329, 0.4992, 0.5982], ["N", 0.9978, 0.8341, 0.5973], ["N", 0.0004, 0.3366, 0.5987], ["Ga", 0.1663, 0.6665, 0.5562], ["Ga", 0.3328, 0.999, 0.5552], ["Ga", 0.1667, 0.1673, 0.5546], ["Ga", 0.3328, 0.4994, 0.5553], ["Ga", 0.4995, 0.8328, 0.5549], ["Ga", 0.5003, 0.3332, 0.555], ["Ga", 0.6667, 0.6671, 0.5553], ["Ga", 0.8331, 0.0011, 0.5555], ["Ga", 0.6669, 0.166, 0.5565], ["Ga", 0.8336, 0.4996, 0.5557], ["Ga", 0.0, 0.8335, 0.5551], ["Ga", 0.9999, 0.3339, 0.556], ["N", 0.0, 0.5, 0.5415], ["N", 0.1667, 0.8333, 0.5415], ["N", 0.0, 0.0, 0.5415], ["N", 0.1667, 0.3333, 0.5415], ["N", 0.3333, 0.6667, 0.5415], ["N", 0.3333, 0.1667, 0.5415], ["N", 0.5, 0.5, 0.5415], ["N", 0.6667, 0.8333, 0.5415], ["N", 0.5, 0.0, 0.5415], ["N", 0.6667, 0.3333, 0.5415], ["N", 0.8333, 0.6667, 0.5415], ["N", 0.8333, 0.1667, 0.5415], ["Ga", 0.0, 0.5, 0.4988], ["Ga", 0.1667, 0.8333, 0.4988], ["Ga", 0.0, 0.0, 0.4988], ["Ga", 0.1667, 0.3333, 0.4988], ["Ga", 0.3333, 0.6667, 0.4988], ["Ga", 0.3333, 0.1667, 0.4988], ["Ga", 0.5, 0.5, 0.4988], ["Ga", 0.6667, 0.8333, 0.4988], ["Ga", 0.5, 0.0, 0.4988], ["Ga", 0.6667, 0.3333, 0.4988], ["Ga", 0.8333, 0.6667, 0.4988], ["Ga", 0.8333, 0.1667, 0.4988], ["N", 0.1667, 0.6667, 0.4848], ["N", 0.3333, 1.0, 0.4848], ["N", 0.1667, 0.1667, 0.4848], ["N", 0.3333, 0.5, 0.4848], ["N", 0.5, 0.8333, 0.4848], ["N", 0.5, 0.3333, 0.4848], ["N", 0.6667, 0.6667, 0.4848], ["N", 0.8333, 1.0, 0.4848], ["N", 0.6667, 0.1667, 0.4848], ["N", 0.8333, 0.5, 0.4848], ["N", 0.0, 0.8333, 0.4848], ["N", 1.0, 0.3333, 0.4848], ["Ga", 0.1667, 0.6667, 0.4421], ["Ga", 0.3333, 1.0, 0.4421], ["Ga", 0.1667, 0.1667, 0.4421], ["Ga", 0.3333, 0.5, 0.4421], ["Ga", 0.5, 0.8333, 0.4421], ["Ga", 0.5, 0.3333, 0.4421], ["Ga", 0.6667, 0.6667, 0.4421], ["Ga", 0.8333, 1.0, 0.4421], ["Ga", 0.6667, 0.1667, 0.4421], ["Ga", 0.8333, 0.5, 0.4421], ["Ga", 0.0, 0.8333, 0.4421], ["Ga", 1.0, 0.3333, 0.4421], ["N", 0.0, 0.5, 0.4282], ["N", 0.1667, 0.8333, 0.4282], ["N", 0.0, 0.0, 0.4282], ["N", 0.1667, 0.3333, 0.4282], ["N", 0.3333, 0.6667, 0.4282], ["N", 0.3333, 0.1667, 0.4282], ["N", 0.5, 0.5, 0.4282], ["N", 0.6667, 0.8333, 0.4282], ["N", 0.5, 0.0, 0.4282], ["N", 0.6667, 0.3333, 0.4282], ["N", 0.8333, 0.6667, 0.4282], ["N", 0.8333, 0.1667, 0.4282], ["Ga", 0.0, 0.5, 0.3855], ["Ga", 0.1667, 0.8333, 0.3855], ["Ga", 0.0, 0.0, 0.3855], ["Ga", 0.1667, 0.3333, 0.3855], ["Ga", 0.3333, 0.6667, 0.3855], ["Ga", 0.3333, 0.1667, 0.3855], ["Ga", 0.5, 0.5, 0.3855], ["Ga", 0.6667, 0.8333, 0.3855], ["Ga", 0.5, 0.0, 0.3855], ["Ga", 0.6667, 0.3333, 0.3855], ["Ga", 0.8333, 0.6667, 0.3855], ["Ga", 0.8333, 0.1667, 0.3855], ["N", 0.1667, 0.6667, 0.3715], ["N", 0.3333, 1.0, 0.3715], ["N", 0.1667, 0.1667, 0.3715], ["N", 0.3333, 0.5, 0.3715], ["N", 0.5, 0.8333, 0.3715], ["N", 0.5, 0.3333, 0.3715], ["N", 0.6667, 0.6667, 0.3715], ["N", 0.8333, 1.0, 0.3715], ["N", 0.6667, 0.1667, 0.3715], ["N", 0.8333, 0.5, 0.3715], ["N", 0.0, 0.8333, 0.3715], ["N", 1.0, 0.3333, 0.3715], ["H", 0.3333, 1.0, 0.3493], ["H", 0.1667, 0.1667, 0.3493], ["H", 0.3333, 0.5, 0.3493], ["H", 0.5, 0.8333, 0.3493], ["H", 0.6667, 0.6667, 0.3493], ["H", 0.6667, 0.1667, 0.3493], ["H", 0.8333, 0.5, 0.3493], ["H", 0.0, 0.8333, 0.3493], ["H", 1.0, 0.3333, 0.3493], ["Ga", 0.0003, 0.5036, 0.0067], ["Ga", 0.166, 0.848, 0.9972], ["Ga", 0.9974, 0.0046, 0.9977], ["Ga", 0.1616, 0.3348, 0.9998], ["Ga", 0.3404, 0.6744, 0.9984], ["Ga", 0.333, 0.1714, 0.0008], ["Ga", 0.4993, 0.5032, 0.0005], ["Ga", 0.6673, 0.8356, 0.002], ["Ga", 0.4966, 0.0047, 0.0005], ["Ga", 0.6641, 0.333, 0.0018], ["Ga", 0.8335, 0.6729, 0.0013], ["Ga", 0.8259, 0.1655, 0.0003], ["N", 0.1693, 0.6751, 0.0108], ["N", 0.3313, 0.005, 0.015], ["N", 0.1632, 0.1697, 0.0138], ["N", 0.3297, 0.5023, 0.0129], ["N", 0.5008, 0.839, 0.0145], ["N", 0.4993, 0.3379, 0.0145], ["N", 0.6647, 0.666, 0.0155], ["N", 0.8338, 0.004, 0.0143], ["N", 0.6645, 0.1684, 0.0154], ["N", 0.8328, 0.5036, 0.0141], ["N", 0.0009, 0.8406, 0.0141], ["N", 0.9942, 0.334, 0.015], ["Ga", 0.1695, 0.6705, 0.0563], ["Ga", 0.3333, 0.0008, 0.0568], ["Ga", 0.1657, 0.1662, 0.0562], ["Ga", 0.3329, 0.5002, 0.0561], ["Ga", 0.5005, 0.8345, 0.0567], ["Ga", 0.4993, 0.3337, 0.0569], ["Ga", 0.6663, 0.6663, 0.0573], ["Ga", 0.8343, 0.0005, 0.0566], ["Ga", 0.6664, 0.1662, 0.0571], ["Ga", 0.8318, 0.5004, 0.0575], ["Ga", 0.0011, 0.8355, 0.0563], ["Ga", 0.9991, 0.3316, 0.0575], ["N", 0.0, 0.5, 0.0706], ["N", 0.1667, 0.8333, 0.0706], ["N", 0.0, 0.0, 0.0706], ["N", 0.1667, 0.3333, 0.0706], ["N", 0.3333, 0.6667, 0.0706], ["N", 0.3333, 0.1667, 0.0706], ["N", 0.5, 0.5, 0.0706], ["N", 0.6667, 0.8333, 0.0706], ["N", 0.5, 0.0, 0.0706], ["N", 0.6667, 0.3333, 0.0706], ["N", 0.8333, 0.6667, 0.0706], ["N", 0.8333, 0.1667, 0.0706], ["Ga", 0.0, 0.5, 0.1133], ["Ga", 0.1667, 0.8333, 0.1133], ["Ga", 0.0, 0.0, 0.1133], ["Ga", 0.1667, 0.3333, 0.1133], ["Ga", 0.3333, 0.6667, 0.1133], ["Ga", 0.3333, 0.1667, 0.1133], ["Ga", 0.5, 0.5, 0.1133], ["Ga", 0.6667, 0.8333, 0.1133], ["Ga", 0.5, 0.0, 0.1133], ["Ga", 0.6667, 0.3333, 0.1133], ["Ga", 0.8333, 0.6667, 0.1133], ["Ga", 0.8333, 0.1667, 0.1133], ["N", 0.1667, 0.6667, 0.1273], ["N", 0.3333, 1.0, 0.1273], ["N", 0.1667, 0.1667, 0.1273], ["N", 0.3333, 0.5, 0.1273], ["N", 0.5, 0.8333, 0.1273], ["N", 0.5, 0.3333, 0.1273], ["N", 0.6667, 0.6667, 0.1273], ["N", 0.8333, 1.0, 0.1273], ["N", 0.6667, 0.1667, 0.1273], ["N", 0.8333, 0.5, 0.1273], ["N", 0.0, 0.8333, 0.1273], ["N", 1.0, 0.3333, 0.1273], ["Ga", 0.1667, 0.6667, 0.17], ["Ga", 0.3333, 1.0, 0.17], ["Ga", 0.1667, 0.1667, 0.17], ["Ga", 0.3333, 0.5, 0.17], ["Ga", 0.5, 0.8333, 0.17], ["Ga", 0.5, 0.3333, 0.17], ["Ga", 0.6667, 0.6667, 0.17], ["Ga", 0.8333, 1.0, 0.17], ["Ga", 0.6667, 0.1667, 0.17], ["Ga", 0.8333, 0.5, 0.17], ["Ga", 0.0, 0.8333, 0.17], ["Ga", 1.0, 0.3333, 0.17], ["N", 0.0, 0.5, 0.184], ["N", 0.1667, 0.8333, 0.184], ["N", 0.0, 0.0, 0.184], ["N", 0.1667, 0.3333, 0.184], ["N", 0.3333, 0.6667, 0.184], ["N", 0.3333, 0.1667, 0.184], ["N", 0.5, 0.5, 0.184], ["N", 0.6667, 0.8333, 0.184], ["N", 0.5, 0.0, 0.184], ["N", 0.6667, 0.3333, 0.184], ["N", 0.8333, 0.6667, 0.184], ["N", 0.8333, 0.1667, 0.184], ["Ga", 0.0, 0.5, 0.2267], ["Ga", 0.1667, 0.8333, 0.2267], ["Ga", 0.0, 0.0, 0.2267], ["Ga", 0.1667, 0.3333, 0.2267], ["Ga", 0.3333, 0.6667, 0.2267], ["Ga", 0.3333, 0.1667, 0.2267], ["Ga", 0.5, 0.5, 0.2267], ["Ga", 0.6667, 0.8333, 0.2267], ["Ga", 0.5, 0.0, 0.2267], ["Ga", 0.6667, 0.3333, 0.2267], ["Ga", 0.8333, 0.6667, 0.2267], ["Ga", 0.8333, 0.1667, 0.2267], ["N", 0.1667, 0.6667, 0.2406], ["N", 0.3333, 1.0, 0.2406], ["N", 0.1667, 0.1667, 0.2406], ["N", 0.3333, 0.5, 0.2406], ["N", 0.5, 0.8333, 0.2406], ["N", 0.5, 0.3333, 0.2406], ["N", 0.6667, 0.6667, 0.2406], ["N", 0.8333, 1.0, 0.2406], ["N", 0.6667, 0.1667, 0.2406], ["N", 0.8333, 0.5, 0.2406], ["N", 0.0, 0.8333, 0.2406], ["N", 1.0, 0.3333, 0.2406], ["H", 0.3333, 1.0, 0.2629], ["H", 0.1667, 0.1667, 0.2629], ["H", 0.3333, 0.5, 0.2629], ["H", 0.5, 0.8333, 0.2629], ["H", 0.6667, 0.6667, 0.2629], ["H", 0.6667, 0.1667, 0.2629], ["H", 0.8333, 0.5, 0.2629], ["H", 0.0, 0.8333, 0.2629], ["H", 1.0, 0.3333, 0.2629], ["O", 0.1774, 0.3294, 0.6531], ["O", 0.5244, 0.7371, 0.7548], ["O", 0.7706, 0.2544, 0.711], ["Ti", 0.8397, 0.1631, 0.7355], ["O", 0.6943, 0.8008, 0.9124], ["N", 0.1948, 0.9122, 0.9578], ["Ti", 0.6717, 0.4996, 0.6703], ["Ti", 0.5569, 0.3796, 0.9356], ["O", 0.9877, 0.5097, 0.6552], ["Ti", 0.2915, 0.8712, 0.7226], ["Ti", 0.9343, 0.8869, 0.7909], ["N", 0.9913, 0.0156, 0.955], ["Ti", 0.5229, 0.6751, 0.9402], ["Ti", 0.1581, 0.0435, 0.7316], ["N", 0.4894, 0.0226, 0.96], ["O", 0.797, 0.3282, 0.8644], ["O", 0.9196, 0.5127, 0.9056], ["Ti", 0.7524, 0.442, 0.8885], ["Ti", 0.5952, 0.897, 0.7326], ["Ti", 0.6626, 0.2532, 0.8298], ["N", 0.6366, 0.0601, 0.7546], ["O", 0.9864, 0.2451, 0.7624], ["O", 0.5765, 0.4946, 0.7052], ["Al", 0.9191, 0.5578, 0.7935], ["O", 0.536, 0.4962, 0.8144], ["Ti", 0.7973, 0.8382, 0.8788], ["O", 0.3283, 0.4788, 0.7035], ["N", 0.8184, 0.5282, 0.6988], ["O", 0.0173, 0.0309, 0.6495], ["O", 0.8041, 0.1538, 0.9599], ["O", 0.0394, 0.4806, 0.7124], ["Ti", 0.3265, 0.9153, 0.9335], ["O", 0.9017, 0.2317, 0.9081], ["Ti", 0.2902, 0.3927, 0.8984], ["O", 0.4104, 0.3217, 0.9071], ["O", 0.7806, 0.9861, 0.7234], ["O", 0.3209, 0.4178, 0.8597], ["O", 0.5896, 0.2988, 0.7446], ["O", 0.6508, 0.8616, 0.6499], ["O", 0.0019, 0.9232, 0.7543], ["O", 0.6596, 0.3512, 0.6522], ["O", 0.2784, 0.4854, 0.7624], ["O", 0.3085, 0.0443, 0.9098], ["O", 0.6537, 0.3198, 0.962], ["O", 0.1515, 0.4431, 0.9011], ["Ti", 0.1915, 0.0772, 0.938], ["Ti", 0.8668, 0.0949, 0.8356], ["Ti", 0.8511, 0.8235, 0.9398], ["O", 0.0915, 0.0825, 0.6985], ["O", 0.1439, 0.2001, 0.9147], ["O", 0.5092, 0.5142, 0.9593], ["Ti", 0.1705, 0.3028, 0.77], ["O", 0.3991, 0.6676, 0.804], ["Al", 0.3355, 0.4772, 0.6658], ["O", 0.456, 0.8948, 0.706], ["O", 0.1048, 0.3301, 0.9618], ["O", 0.9965, 0.2646, 0.8505], ["O", 0.2985, 0.1615, 0.8534], ["O", 0.5243, 0.182, 0.8013], ["O", 0.7683, 0.4389, 0.8132], ["O", 0.4084, 0.7813, 0.8681], ["Ti", 0.1277, 0.9958, 0.8472], ["Ti", 0.5541, 0.9531, 0.8723], ["O", 0.2088, 0.7441, 0.9107], ["O", 0.2353, 0.2098, 0.7484], ["Ti", 0.9748, 0.3696, 0.8786], ["O", 0.8483, 0.5991, 0.8618], ["O", 0.5664, 0.3498, 0.8565], ["O", 0.8681, 0.5496, 0.7561], ["O", 0.1177, 0.832, 0.6524], ["Al", 0.261, 0.6234, 0.7791], ["O", 0.8578, 0.6957, 0.962], ["Ti", 0.5388, 0.6429, 0.7891], ["O", 0.7173, 0.7505, 0.8015], ["Ti", 0.0088, 0.7044, 0.8862], ["O", 0.6903, 0.6919, 0.8566], ["N", 0.6063, 0.2602, 0.91], ["O", 0.682, 0.8081, 0.9632], ["Ti", 0.7313, 0.6021, 0.8279], ["N", 0.0948, 0.7511, 0.7112], ["O", 0.2552, 0.7202, 0.748], ["Ti", 0.2525, 0.6392, 0.8869], ["O", 0.2685, 0.0133, 0.7022], ["O", 0.9811, 0.238, 0.7028], ["O", 0.8994, 0.0259, 0.8023], ["O", 0.2437, 0.2939, 0.8063], ["O", 0.1259, 0.8435, 0.8608], ["Ti", 0.4835, 0.5843, 0.7236], ["O", 0.5583, 0.9889, 0.9103], ["Ti", 0.1707, 0.0101, 0.6682], ["Ti", 0.992, 0.1946, 0.9376], ["O", 0.3284, 0.0017, 0.7526], ["O", 0.0802, 0.5719, 0.7849], ["O", 0.3099, 0.1413, 0.6491], ["O", 0.3528, 0.6412, 0.6523], ["O", 0.1054, 0.9695, 0.809], ["O", 0.8897, 0.2063, 0.6537], ["O", 0.5572, 0.7389, 0.7012], ["Ti", 0.6436, 0.1429, 0.939], ["O", 0.748, 0.1552, 0.8212], ["O", 0.7261, 0.9664, 0.8628], ["O", 0.9057, 0.7029, 0.8067], ["O", 0.3954, 0.701, 0.9594], ["N", 0.9342, 0.8117, 0.9035], ["O", 0.3274, 0.2063, 0.9612], ["Ti", 0.972, 0.6495, 0.677], ["O", 0.6777, 0.5237, 0.9155], ["O", 0.1004, 0.5741, 0.8642], ["O", 0.4061, 0.583, 0.9078], ["O", 0.4941, 0.4908, 0.6515], ["O", 0.8254, 0.6569, 0.6517], ["O", 0.5888, 0.5507, 0.7566], ["Al", 0.0249, 0.1712, 0.6715], ["Ti", 0.0506, 0.6046, 0.7373], ["Ti", 0.4596, 0.198, 0.8827], ["O", 0.9623, 0.9898, 0.8574], ["Ti", 0.6888, 0.4781, 0.7358], ["O", 0.4443, 0.9304, 0.6494], ["Ti", 0.908, 0.3435, 0.6858], ["Ti", 0.4934, 0.8183, 0.6683], ["O", 0.5215, 0.0932, 0.8587], ["Ti", 0.3774, 0.3397, 0.8329], ["Ti", 0.5172, 0.1306, 0.7634]]}, "structure_after_r2scan": {"lattice_angstrom": [[9.567, 5.524, 0.0], [-9.567, 5.524, 0.0], [0.0, 0.0, 45.835]], "sites_fractional": [["Ga", 0.9984, 0.4979, 0.6137], ["Ga", 0.1649, 0.8325, 0.6126], ["Ga", 0.0003, 0.0003, 0.6101], ["Ga", 0.1661, 0.3291, 0.6118], ["Ga", 0.335, 0.6634, 0.6117], ["Ga", 0.3332, 0.1651, 0.6101], ["Ga", 0.5013, 0.4978, 0.6111], ["Ga", 0.6672, 0.8352, 0.6109], ["Ga", 0.4946, 0.9916, 0.6123], ["Ga", 0.6656, 0.3307, 0.6121], ["Ga", 0.8344, 0.6664, 0.6112], ["Ga", 0.8383, 0.1677, 0.6145], ["N", 0.1668, 0.6653, 0.5999], ["N", 0.3313, 0.9962, 0.5976], ["N", 0.1676, 0.167, 0.5966], ["N", 0.3327, 0.496, 0.5979], ["N", 0.498, 0.8282, 0.5966], ["N", 0.5007, 0.3312, 0.5974], ["N", 0.6676, 0.6668, 0.5982], ["N", 0.8342, 0.0023, 0.5979], ["N", 0.6668, 0.1621, 0.6004], ["N", 0.8339, 0.4981, 0.598], ["N", 0.999, 0.8322, 0.5975], ["N", 0.0021, 0.3353, 0.5986], ["Ga", 0.1666, 0.6664, 0.5563], ["Ga", 0.333, 0.999, 0.5554], ["Ga", 0.167, 0.1673, 0.5548], ["Ga", 0.333, 0.4993, 0.5555], ["Ga", 0.4995, 0.8327, 0.555], ["Ga", 0.5002, 0.3331, 0.5552], ["Ga", 0.667, 0.667, 0.5555], ["Ga", 0.8334, 0.0009, 0.5555], ["Ga", 0.6669, 0.1657, 0.5566], ["Ga", 0.8337, 0.4997, 0.5557], ["Ga", 1.0, 0.8332, 0.5552], ["Ga", 0.0002, 0.3338, 0.556], ["N", 0.0, 0.5, 0.5415], ["N", 0.1667, 0.8333, 0.5415], ["N", 0.0, 0.0, 0.5415], ["N", 0.1667, 0.3333, 0.5415], ["N", 0.3333, 0.6667, 0.5415], ["N", 0.3333, 0.1667, 0.5415], ["N", 0.5, 0.5, 0.5415], ["N", 0.6667, 0.8333, 0.5415], ["N", 0.5, 0.0, 0.5415], ["N", 0.6667, 0.3333, 0.5415], ["N", 0.8333, 0.6667, 0.5415], ["N", 0.8333, 0.1667, 0.5415], ["Ga", 0.0, 0.5, 0.4988], ["Ga", 0.1667, 0.8333, 0.4988], ["Ga", 0.0, 0.0, 0.4988], ["Ga", 0.1667, 0.3333, 0.4988], ["Ga", 0.3333, 0.6667, 0.4988], ["Ga", 0.3333, 0.1667, 0.4988], ["Ga", 0.5, 0.5, 0.4988], ["Ga", 0.6667, 0.8333, 0.4988], ["Ga", 0.5, 0.0, 0.4988], ["Ga", 0.6667, 0.3333, 0.4988], ["Ga", 0.8333, 0.6667, 0.4988], ["Ga", 0.8333, 0.1667, 0.4988], ["N", 0.1667, 0.6667, 0.4848], ["N", 0.3333, 1.0, 0.4848], ["N", 0.1667, 0.1667, 0.4848], ["N", 0.3333, 0.5, 0.4848], ["N", 0.5, 0.8333, 0.4848], ["N", 0.5, 0.3333, 0.4848], ["N", 0.6667, 0.6667, 0.4848], ["N", 0.8333, 1.0, 0.4848], ["N", 0.6667, 0.1667, 0.4848], ["N", 0.8333, 0.5, 0.4848], ["N", 0.0, 0.8333, 0.4848], ["N", 1.0, 0.3333, 0.4848], ["Ga", 0.1667, 0.6667, 0.4421], ["Ga", 0.3333, 1.0, 0.4421], ["Ga", 0.1667, 0.1667, 0.4421], ["Ga", 0.3333, 0.5, 0.4421], ["Ga", 0.5, 0.8333, 0.4421], ["Ga", 0.5, 0.3333, 0.4421], ["Ga", 0.6667, 0.6667, 0.4421], ["Ga", 0.8333, 1.0, 0.4421], ["Ga", 0.6667, 0.1667, 0.4421], ["Ga", 0.8333, 0.5, 0.4421], ["Ga", 0.0, 0.8333, 0.4421], ["Ga", 1.0, 0.3333, 0.4421], ["N", 0.0, 0.5, 0.4282], ["N", 0.1667, 0.8333, 0.4282], ["N", 0.0, 0.0, 0.4282], ["N", 0.1667, 0.3333, 0.4282], ["N", 0.3333, 0.6667, 0.4282], ["N", 0.3333, 0.1667, 0.4282], ["N", 0.5, 0.5, 0.4282], ["N", 0.6667, 0.8333, 0.4282], ["N", 0.5, 0.0, 0.4282], ["N", 0.6667, 0.3333, 0.4282], ["N", 0.8333, 0.6667, 0.4282], ["N", 0.8333, 0.1667, 0.4282], ["Ga", 0.0, 0.5, 0.3855], ["Ga", 0.1667, 0.8333, 0.3855], ["Ga", 0.0, 0.0, 0.3855], ["Ga", 0.1667, 0.3333, 0.3855], ["Ga", 0.3333, 0.6667, 0.3855], ["Ga", 0.3333, 0.1667, 0.3855], ["Ga", 0.5, 0.5, 0.3855], ["Ga", 0.6667, 0.8333, 0.3855], ["Ga", 0.5, 0.0, 0.3855], ["Ga", 0.6667, 0.3333, 0.3855], ["Ga", 0.8333, 0.6667, 0.3855], ["Ga", 0.8333, 0.1667, 0.3855], ["N", 0.1667, 0.6667, 0.3715], ["N", 0.3333, 1.0, 0.3715], ["N", 0.1667, 0.1667, 0.3715], ["N", 0.3333, 0.5, 0.3715], ["N", 0.5, 0.8333, 0.3715], ["N", 0.5, 0.3333, 0.3715], ["N", 0.6667, 0.6667, 0.3715], ["N", 0.8333, 1.0, 0.3715], ["N", 0.6667, 0.1667, 0.3715], ["N", 0.8333, 0.5, 0.3715], ["N", 0.0, 0.8333, 0.3715], ["N", 1.0, 0.3333, 0.3715], ["H", 0.3333, 1.0, 0.3493], ["H", 0.1667, 0.1667, 0.3493], ["H", 0.3333, 0.5, 0.3493], ["H", 0.5, 0.8333, 0.3493], ["H", 0.6667, 0.6667, 0.3493], ["H", 0.6667, 0.1667, 0.3493], ["H", 0.8333, 0.5, 0.3493], ["H", 0.0, 0.8333, 0.3493], ["H", 1.0, 0.3333, 0.3493], ["Ga", 0.0014, 0.502, 0.006], ["Ga", 0.1672, 0.8444, 0.9975], ["Ga", 0.9989, 0.002, 0.9975], ["Ga", 0.1633, 0.3329, 0.9998], ["Ga", 0.3428, 0.6712, 0.9981], ["Ga", 0.3333, 0.1692, 0.0009], ["Ga", 0.5018, 0.5008, 0.0002], ["Ga", 0.669, 0.8337, 0.0014], ["Ga", 0.4977, 0.0018, 0.9994], ["Ga", 0.6655, 0.3305, 0.0015], ["Ga", 0.8343, 0.6704, 0.0012], ["Ga", 0.8284, 0.1641, 0.0003], ["N", 0.1715, 0.6725, 0.011], ["N", 0.3334, 0.0033, 0.0147], ["N", 0.1643, 0.1677, 0.0138], ["N", 0.3322, 0.5001, 0.0129], ["N", 0.5024, 0.8366, 0.0142], ["N", 0.5006, 0.3354, 0.0144], ["N", 0.6661, 0.6646, 0.0154], ["N", 0.8353, 0.0019, 0.0141], ["N", 0.6654, 0.1654, 0.0151], ["N", 0.8337, 0.5013, 0.0141], ["N", 0.0017, 0.8381, 0.0141], ["N", 0.9962, 0.3331, 0.0147], ["Ga", 0.1697, 0.6701, 0.0561], ["Ga", 0.3338, 0.0007, 0.0565], ["Ga", 0.1657, 0.1659, 0.0562], ["Ga", 0.3333, 0.5, 0.056], ["Ga", 0.5008, 0.8345, 0.0564], ["Ga", 0.4995, 0.3336, 0.0568], ["Ga", 0.6663, 0.6663, 0.0571], ["Ga", 0.8343, 0.0001, 0.0564], ["Ga", 0.6661, 0.1656, 0.0569], ["Ga", 0.832, 0.5003, 0.0573], ["Ga", 0.0011, 0.8353, 0.0562], ["Ga", 0.9992, 0.3315, 0.0573], ["N", 0.0, 0.5, 0.0706], ["N", 0.1667, 0.8333, 0.0706], ["N", 0.0, 0.0, 0.0706], ["N", 0.1667, 0.3333, 0.0706], ["N", 0.3333, 0.6667, 0.0706], ["N", 0.3333, 0.1667, 0.0706], ["N", 0.5, 0.5, 0.0706], ["N", 0.6667, 0.8333, 0.0706], ["N", 0.5, 0.0, 0.0706], ["N", 0.6667, 0.3333, 0.0706], ["N", 0.8333, 0.6667, 0.0706], ["N", 0.8333, 0.1667, 0.0706], ["Ga", 0.0, 0.5, 0.1133], ["Ga", 0.1667, 0.8333, 0.1133], ["Ga", 0.0, 0.0, 0.1133], ["Ga", 0.1667, 0.3333, 0.1133], ["Ga", 0.3333, 0.6667, 0.1133], ["Ga", 0.3333, 0.1667, 0.1133], ["Ga", 0.5, 0.5, 0.1133], ["Ga", 0.6667, 0.8333, 0.1133], ["Ga", 0.5, 0.0, 0.1133], ["Ga", 0.6667, 0.3333, 0.1133], ["Ga", 0.8333, 0.6667, 0.1133], ["Ga", 0.8333, 0.1667, 0.1133], ["N", 0.1667, 0.6667, 0.1273], ["N", 0.3333, 1.0, 0.1273], ["N", 0.1667, 0.1667, 0.1273], ["N", 0.3333, 0.5, 0.1273], ["N", 0.5, 0.8333, 0.1273], ["N", 0.5, 0.3333, 0.1273], ["N", 0.6667, 0.6667, 0.1273], ["N", 0.8333, 1.0, 0.1273], ["N", 0.6667, 0.1667, 0.1273], ["N", 0.8333, 0.5, 0.1273], ["N", 0.0, 0.8333, 0.1273], ["N", 1.0, 0.3333, 0.1273], ["Ga", 0.1667, 0.6667, 0.17], ["Ga", 0.3333, 1.0, 0.17], ["Ga", 0.1667, 0.1667, 0.17], ["Ga", 0.3333, 0.5, 0.17], ["Ga", 0.5, 0.8333, 0.17], ["Ga", 0.5, 0.3333, 0.17], ["Ga", 0.6667, 0.6667, 0.17], ["Ga", 0.8333, 1.0, 0.17], ["Ga", 0.6667, 0.1667, 0.17], ["Ga", 0.8333, 0.5, 0.17], ["Ga", 0.0, 0.8333, 0.17], ["Ga", 1.0, 0.3333, 0.17], ["N", 0.0, 0.5, 0.184], ["N", 0.1667, 0.8333, 0.184], ["N", 0.0, 0.0, 0.184], ["N", 0.1667, 0.3333, 0.184], ["N", 0.3333, 0.6667, 0.184], ["N", 0.3333, 0.1667, 0.184], ["N", 0.5, 0.5, 0.184], ["N", 0.6667, 0.8333, 0.184], ["N", 0.5, 0.0, 0.184], ["N", 0.6667, 0.3333, 0.184], ["N", 0.8333, 0.6667, 0.184], ["N", 0.8333, 0.1667, 0.184], ["Ga", 0.0, 0.5, 0.2267], ["Ga", 0.1667, 0.8333, 0.2267], ["Ga", 0.0, 0.0, 0.2267], ["Ga", 0.1667, 0.3333, 0.2267], ["Ga", 0.3333, 0.6667, 0.2267], ["Ga", 0.3333, 0.1667, 0.2267], ["Ga", 0.5, 0.5, 0.2267], ["Ga", 0.6667, 0.8333, 0.2267], ["Ga", 0.5, 0.0, 0.2267], ["Ga", 0.6667, 0.3333, 0.2267], ["Ga", 0.8333, 0.6667, 0.2267], ["Ga", 0.8333, 0.1667, 0.2267], ["N", 0.1667, 0.6667, 0.2406], ["N", 0.3333, 1.0, 0.2406], ["N", 0.1667, 0.1667, 0.2406], ["N", 0.3333, 0.5, 0.2406], ["N", 0.5, 0.8333, 0.2406], ["N", 0.5, 0.3333, 0.2406], ["N", 0.6667, 0.6667, 0.2406], ["N", 0.8333, 1.0, 0.2406], ["N", 0.6667, 0.1667, 0.2406], ["N", 0.8333, 0.5, 0.2406], ["N", 0.0, 0.8333, 0.2406], ["N", 1.0, 0.3333, 0.2406], ["H", 0.3333, 1.0, 0.2629], ["H", 0.1667, 0.1667, 0.2629], ["H", 0.3333, 0.5, 0.2629], ["H", 0.5, 0.8333, 0.2629], ["H", 0.6667, 0.6667, 0.2629], ["H", 0.6667, 0.1667, 0.2629], ["H", 0.8333, 0.5, 0.2629], ["H", 0.0, 0.8333, 0.2629], ["H", 1.0, 0.3333, 0.2629], ["O", 0.1819, 0.3269, 0.6532], ["O", 0.5311, 0.7258, 0.7546], ["O", 0.7755, 0.2481, 0.7108], ["Ti", 0.8414, 0.1544, 0.7352], ["O", 0.6998, 0.7854, 0.9121], ["N", 0.1889, 0.8962, 0.9576], ["Ti", 0.6733, 0.4931, 0.6707], ["Ti", 0.5635, 0.3682, 0.9348], ["O", 0.988, 0.5025, 0.6548], ["Ti", 0.2944, 0.8612, 0.7233], ["Ti", 0.9399, 0.8702, 0.7909], ["N", 0.9952, 0.008, 0.9548], ["Ti", 0.5273, 0.6667, 0.9404], ["Ti", 0.1602, 0.0335, 0.7317], ["N", 0.4892, 0.0061, 0.9585], ["O", 0.8047, 0.313, 0.8643], ["O", 0.9276, 0.499, 0.9058], ["Ti", 0.7616, 0.4281, 0.8885], ["Ti", 0.6013, 0.8875, 0.7328], ["Ti", 0.6672, 0.2354, 0.8302], ["N", 0.6406, 0.0504, 0.7541], ["O", 0.9859, 0.2357, 0.7626], ["O", 0.5735, 0.4751, 0.7056], ["Al", 0.9214, 0.54, 0.7934], ["O", 0.5392, 0.481, 0.8142], ["Ti", 0.8021, 0.8215, 0.8782], ["O", 0.3328, 0.4756, 0.704], ["N", 0.82, 0.5239, 0.699], ["O", 0.023, 0.0266, 0.6496], ["O", 0.8119, 0.1508, 0.96], ["O", 0.044, 0.4757, 0.7112], ["Ti", 0.3187, 0.8972, 0.934], ["O", 0.9101, 0.2171, 0.9072], ["Ti", 0.2974, 0.3804, 0.8987], ["O", 0.4145, 0.3053, 0.9069], ["O", 0.7847, 0.978, 0.7225], ["O", 0.3276, 0.404, 0.86], ["O", 0.5912, 0.2853, 0.7449], ["O", 0.6544, 0.856, 0.6501], ["O", 0.0056, 0.9071, 0.7539], ["O", 0.6618, 0.3475, 0.6519], ["O", 0.2788, 0.471, 0.7636], ["O", 0.3087, 0.0274, 0.9099], ["O", 0.6564, 0.3098, 0.9621], ["O", 0.1573, 0.4293, 0.9013], ["Ti", 0.1942, 0.0683, 0.9374], ["Ti", 0.873, 0.0773, 0.8346], ["Ti", 0.8548, 0.8144, 0.9394], ["O", 0.0954, 0.0756, 0.6986], ["O", 0.1484, 0.1884, 0.9147], ["O", 0.5154, 0.5079, 0.9592], ["Ti", 0.1687, 0.2893, 0.771], ["O", 0.4056, 0.6597, 0.8038], ["Al", 0.3393, 0.4749, 0.6664], ["O", 0.459, 0.8831, 0.7065], ["O", 0.1122, 0.324, 0.9615], ["O", 0.0029, 0.2475, 0.8496], ["O", 0.3041, 0.1456, 0.8531], ["O", 0.5292, 0.1666, 0.8019], ["O", 0.7711, 0.4219, 0.8133], ["O", 0.4167, 0.7724, 0.8712], ["Ti", 0.1342, 0.978, 0.8465], ["Ti", 0.5676, 0.9426, 0.8726], ["O", 0.2031, 0.7257, 0.9109], ["O", 0.2352, 0.1991, 0.749], ["Ti", 0.9833, 0.3535, 0.8777], ["O", 0.8559, 0.584, 0.8621], ["O", 0.5719, 0.3331, 0.8563], ["O", 0.8717, 0.5332, 0.7561], ["O", 0.1219, 0.8287, 0.6525], ["Al", 0.2635, 0.611, 0.7796], ["O", 0.8547, 0.6847, 0.9619], ["Ti", 0.5439, 0.631, 0.7896], ["O", 0.7223, 0.7372, 0.8017], ["Ti", 0.0151, 0.6919, 0.8872], ["O", 0.6945, 0.674, 0.8566], ["N", 0.6106, 0.2465, 0.9099], ["O", 0.6843, 0.8047, 0.9627], ["Ti", 0.7352, 0.584, 0.8279], ["N", 0.1001, 0.7426, 0.7115], ["O", 0.2577, 0.7077, 0.7483], ["Ti", 0.256, 0.6243, 0.8877], ["O", 0.2721, 0.0059, 0.7029], ["O", 0.9867, 0.2315, 0.7027], ["O", 0.9105, 0.0145, 0.8011], ["O", 0.2438, 0.2768, 0.807], ["O", 0.1318, 0.8269, 0.861], ["Ti", 0.4911, 0.5764, 0.7234], ["O", 0.5963, 0.9908, 0.9098], ["Ti", 0.1766, 0.0056, 0.6687], ["Ti", 0.9972, 0.1866, 0.9378], ["O", 0.3317, 0.9896, 0.7534], ["O", 0.0831, 0.5565, 0.7852], ["O", 0.3147, 0.1392, 0.6495], ["O", 0.3554, 0.6381, 0.6524], ["O", 0.1124, 0.9492, 0.8083], ["O", 0.8942, 0.1992, 0.6534], ["O", 0.5639, 0.7291, 0.7006], ["Ti", 0.6487, 0.1312, 0.939], ["O", 0.75, 0.1346, 0.8216], ["O", 0.7325, 0.9455, 0.8613], ["O", 0.9081, 0.6848, 0.8066], ["O", 0.3954, 0.6899, 0.959], ["N", 0.9404, 0.7997, 0.9038], ["O", 0.3277, 0.1944, 0.961], ["Ti", 0.9741, 0.6416, 0.6774], ["O", 0.684, 0.5103, 0.9145], ["O", 0.1101, 0.5575, 0.8636], ["O", 0.4121, 0.5694, 0.9082], ["O", 0.4974, 0.4893, 0.6516], ["O", 0.8279, 0.6506, 0.6519], ["O", 0.597, 0.5425, 0.7566], ["Al", 0.0309, 0.166, 0.6714], ["Ti", 0.0551, 0.5944, 0.7376], ["Ti", 0.4641, 0.1834, 0.8822], ["O", 0.9672, 0.9695, 0.8559], ["Ti", 0.6905, 0.4656, 0.7361], ["O", 0.4495, 0.9269, 0.6497], ["Ti", 0.9136, 0.3352, 0.6856], ["Ti", 0.4979, 0.8143, 0.6686], ["O", 0.5277, 0.0787, 0.8593], ["Ti", 0.3803, 0.324, 0.8328], ["Ti", 0.5194, 0.1181, 0.7639]]}, "definitions": "The barrier for holes is the channel's valence edge less the insulator's, and that for electrons is the insulator's conduction edge less the channel's. By our own rule, the glass's valence edge passes over one filled level for every 20 anions, which in oxides usually puts it 0.2 to 0.7 eV under the highest, and with nitrogen can put it further. Its conduction edge passes over up to as many empty levels that are spread over fewer than ten atoms.", "run_times": ["r²SCAN and HSE06 on the channel's crystal (4 atoms): 11 s on 16 vCPUs (Intel Xeon).", "melt, quench and vibrations of the glass with PET-MAD, 6 runs (108 atoms): 2,006 to 2,192 s each on 4 vCPUs (AMD EPYC).", "r²SCAN relaxation of the glass in the DFT code, 6 runs (108 atoms): 226 to 893 s each on 16 vCPUs (AMD EPYC, Intel Xeon).", "levels of the glass in the DFT code, once with HSE06 and twice with dielectric-dependent PBE0, 6 runs (108 atoms): 317 to 508 s each on 16 vCPUs (AMD EPYC).", "melt and quench of the insulator on the channel with PET-MAD, 10 runs (291 atoms): 757 to 1,896 s each on 16 vCPUs (AMD EPYC, Intel Xeon).", "r²SCAN relaxation of the stack in the DFT code, 10 runs (381 atoms): 476 to 1,617 s each on 16 vCPUs (Intel Xeon)."]}